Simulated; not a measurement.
{"formula": "La3Au8Sn3", "space_group": "Immm", "property": "relaxed structure and formation energy", "method": {"name": "r²SCAN", "program": "our DFT code", "known_error": "On alloys and other crystals with few anions or none in our tests, it missed measured formation enthalpies by 0.05 eV per atom and volumes by 1.5% on average. Its competing phases and elements may have used any of our builds. Put on one zero, their energies agreed within 0.13 meV per atom in nine of ten, but about one magnetic run in fifty ended in another state."}, "notes": ["A learned potential took the relaxation's first steps, and DFT finished it. No distortion of lower symmetry was looked for, except any that an order of spins or orbitals brings, so the crystal may be unstable against one.", "The values with spin–orbit coupling rest on a further run, with no atom moved. All the others leave it out. In our tests on six compounds, our DFT code and VASP differed by 0.01 eV per atom on average in the coupling's effect on the formation energy.", "The hull is built from a list of measured and predicted phases of these elements, in the same method. Most of those were relaxed by a learned potential and then loosely by DFT, which in a few left the potential's cell as it was.", "In our tests the cohesive energies of 22 transition metals missed by 0.4 eV per atom on average, and a compound carries its elements' errors in proportion.", "The states at the Fermi level are averaged over about 0.1 eV.", "A label such as La1 counts that element's sites, in the structure's order.", "The formation energy is relative to double hcp La, fcc Au and grey Sn.", "r²SCAN puts grey tin, the reference for Sn, about 0.1 eV per atom too far below white tin, the metal (against the real difference in Mehl et al., arXiv:2010.07168). So a metal's formation energy can be about 0.1 eV too high for each Sn atom, as our fit to measured intermetallics also finds, with a wide scatter. That changes its energy above the hull only where elemental Sn is a competing phase."], "values": {"formation_energy_eV_per_atom": -0.646, "energy_above_hull_meV_per_atom": 58, "cohesive_energy_eV_per_atom": 4.14, "band_gap_eV": 0.0, "states_at_fermi_level_per_eV_per_atom": 0.41, "unenhanced_sommerfeld_coefficient_mJ_per_K2_per_mol_of_atoms": 0.95, "density_g_per_cm3": 12.04, "volume_Å3_per_atom": 23.14, "magnetic_order": "none", "formation_energy_with_spin_orbit_eV_per_atom": -0.657, "band_gap_with_spin_orbit_eV": 0.0, "states_at_fermi_level_with_spin_orbit_per_eV_per_atom": 0.42, "dimensions_of_bonding": 3, "is_polar": false, "nearest_neighbours_Å": {"Au–Au": 2.7, "Au–Sn": 2.74, "La–Au": 3.27}, "neighbours": {"La1": "12 Au (4 at 3.45 and 8 at 3.53 Å), 4 Sn at 3.67 Å and 2 La at 4.15 Å", "La2": "12 Au at 3.27 to 3.72 Å, 4 Sn (2 at 3.54 and 2 at 3.61 Å) and 1 La at 4.15 Å", "Au1": "3 Au (2 at 2.80 and 1 at 2.84 Å), 3 Sn (1 at 2.89 and 2 at 3.01 Å) and 4 La (2 at 3.29, 1 at 3.45 and 1 at 3.64 Å)", "Au2": "4 Au (1 at 2.70, 2 at 2.80 and 1 at 2.84 Å), 1 Sn at 2.74 Å and 5 La (2 at 3.27, 2 at 3.53 and 1 at 3.72 Å)", "Sn1": "4 Au at 2.89 Å, 4 Sn at 3.20 Å and 4 La at 3.61 Å [cuboctahedron]", "Sn2": "6 Au (2 at 2.74 and 4 at 3.01 Å), 2 Sn at 3.20 Å and 4 La (2 at 3.54 and 2 at 3.67 Å)"}, "lowest_mixture_of_other_formulas": [{"formula": "LaAu2Sn2", "space_group": "P2_1/m", "share_of_atoms": 0.49, "formation_energy_eV_per_atom": -0.669, "structure_is_from": "our own calculations"}, {"formula": "La14Au51", "space_group": "P-6", "share_of_atoms": 0.455, "formation_energy_eV_per_atom": -0.712, "structure_is_from": "the Materials Project"}, {"formula": "LaAuSn", "space_group": "P6_3mc", "share_of_atoms": 0.055, "formation_energy_eV_per_atom": -0.956, "structure_is_from": "the Materials Project"}], "energy_above_that_mixture_meV_per_atom": 58}, "structure": {"cell": {"a": 4.644, "b": 10.083, "c": 13.838}, "sites": [["La", "2a", 0, 0, 0], ["La", "4i", 0, 0, 0.2999], ["Au", "8l", 0, 0.2849, 0.1381], ["Au", "8l", 0, 0.3662, 0.3344], ["Sn", "2d", 0.5, 0, 0.5], ["Sn", "4h", 0, 0.218, 0.5]], "relaxed_in": "r²SCAN", "before_relaxation": {"source": "a calculated one from the Alexandria database", "space_group": "Immm", "cell": {"a": 4.686, "b": 10.136, "c": 13.921}, "sites": [["La", "2a", 0, 0, 0], ["La", "4i", 0, 0, 0.3001], ["Au", "8l", 0, 0.2841, 0.1373], ["Au", "8l", 0, 0.3664, 0.3336], ["Sn", "2d", 0.5, 0, 0.5], ["Sn", "4h", 0, 0.218, 0.5]]}}, "notes_on_the_results": {"notes": ["Another structure of this formula, one from Alexandria in space group C2/m, lies 48 meV per atom below the crystal. That structure has a formation energy of −0.694 eV per atom and 22.9 Å³ per atom, and is listed with 14 atoms in its primitive cell. On its own mesh of k-points, that structure's gap is zero in r²SCAN.", "No lower state came from starting with parallel or opposed spins."]}, "run_times": {"relaxation_and_ground_state": ["The learned potential PET-MAD, first guess at the structure, which DFT may not use (14 atoms): 16 s on 4 vCPUs (AMD EPYC).", "Our DFT code, r²SCAN single point, 7 runs (14 atoms): from 16 s (96 k-points, light settings) to 80 s (96 k-points, spin-polarised, light settings) on 4 vCPUs (Intel Xeon), summing to 5.8 min.", "Our DFT code, r²SCAN single point, 5 runs: from 16 s (14 atoms, 288 k-points) to 47 s (28 atoms, 48 k-points, spin-polarised, light settings) on 16 vCPUs (Intel Xeon), summing to 2.4 min.", "Our DFT code, r²SCAN relaxation, 2 runs (14 atoms, 5 steps): 21 s (135 k-points) and 38 s (288 k-points) on 16 vCPUs (Intel Xeon).", "Our DFT code, r²SCAN single point with band energies (14 atoms, 135 k-points, bands at 148 k-points): 46 s on 16 vCPUs (Intel Xeon).", "Our DFT code, r²SCAN single point with density of states (14 atoms, 81 k-points, 648-point k-mesh for the density of states): 17 s on 16 vCPUs (Intel Xeon).", "Our DFT code, r²SCAN+SOC single point with density of states (14 atoms, 81 k-points, 648-point k-mesh for the density of states): 96 s on 16 vCPUs (Intel Xeon).", "Together these used 2.0 vCPU-hours."]}}